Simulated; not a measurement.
{"material": "amorphous SiO₂/largely crystalline HfO₂ with an oxide layer of 50% Ag and 50% Ge", "family": "dipole layers between amorphous silica and largely crystalline hafnia", "design": {"dopant": "Ag", "codopant": "Ge", "share": 50}, "added_cations_1e14_per_cm2": {"Ag": 3.63, "Ge": 3.63}, "method": "Learned potentials made this structure. NEP89 quenched the two films, and PET-MAD relaxed them, and then, with every mass set to 25 u, melted the middle of the stack at 5000 K, held it at 3200 K for 4.5 ps, cooled it to 1400 K in 9 ps and then to 100 K, and relaxed it. r²SCAN at 500 eV (PAW, Γ point, dipole correction) then relaxed it for up to 12 steps, towards 0.12 eV/Å. Atoms tagged 0 stayed where the potentials put them, and those tagged 2 moved as one body. The undoped stacks' and crystalline oxides' values were calculated beforehand in the DFT code, with the same PAW files. A threshold shift is the vacuum step of a blank, which is the same stack with a layer of HfO₂, less this stack's.", "check_against_measurements": "This method missed its check: for six elements, differences between mean shifts were 0.32 V off, where 0.25 was allowed and predicting no change gives 0.44. That supports a large change's direction, and not its size. The other quantities are unchecked. No measured shift was compared for Ag. No measured shift was compared for Ge.", "limits": "There is no silicon channel, gate metal or fixed charge, and the layer was put at the interface by hand. The potentials have no explicit long-range electrostatics. PET-MAD's energies favour large dipoles more than r²SCAN's do, so it probably exaggerates differences between layers. The slab's free faces can set its gap. The melt's height is fixed by an assumed volume for each oxide, which the added thickness mostly repeats.", "note": "This is one small glass. Its step scatters from glass to glass by 0.6 to 1.2 V, depending on the layer, so only the mean of many is a prediction. A state's shares are as the DFT code divides it among the atoms, and another division would give other shares.", "zero_of_the_shifts": "The blank only adds HfO₂ to HfO₂, which should shift nothing, yet its vacuum step lies 0.26 ± 0.05 V from that of the stack with no layer, for an unknown cause. So the zero of these shifts is unsure by about that much, and those from the blank were mostly more negative than the measured ones.", "threshold_shift_of_all_cells_V": {"mean": -0.768, "standard_error": 0.079, "cells": 123, "mean_from_the_stack_with_no_layer": -0.512}, "r2SCAN": {"vacuum_step_hafnia_less_silica_eV": -1.197, "slab_gap_eV": 2.82, "highest_filled_state_shares": {"O": 0.33, "Si": 0.0, "Hf": 0.01, "Ge": 0.01, "Ag": 0.64}, "lowest_empty_state_shares": {"O": 0.5, "Si": 0.01, "Hf": 0.05, "Ge": 0.14, "Ag": 0.3}, "threshold_shift_V": -0.664, "largest_force_left_eV_per_angstrom": 0.083, "dopants": {"Ag": {"effective_coordination_number": 3.1, "oxygen_bond_angstrom": 2.295, "share_of_its_oxygens_on_Si": 0.08, "share_of_its_oxygens_on_Hf": 0.77}, "Ge": {"effective_coordination_number": 3.86, "oxygen_bond_angstrom": 1.759, "share_of_its_oxygens_on_Si": 0.0, "share_of_its_oxygens_on_Hf": 0.71}}, "Si_O_Si_bridges": 48, "oxygens_on_one_Si": 0, "O_O_bonds": 0}, "structure_from_the_learned_potentials": {"cell_angstrom": [10.5, 10.5, 29.0], "elements": "O O O O Si O Si O O O O O Si O O Si Si Si O Si Si O O O Si O Si O O Si O O O Si O O O O O Si Si O O Si O O O O O Si Si O O O O O O Si Si O Si O O O Si Si O O Si O O Si O Hf Hf O O O O O O O O O O O O Hf O O Hf Hf O O O Hf Hf O O Hf O Hf Hf O Hf Hf Hf Hf O O Hf O Hf O O O O O O O O O O Hf O O O O Hf Hf Hf Hf O O O O Hf O Hf O O Hf O O Ge O Ag O O O O Ag O Ag Ge O Ge O O O Ge Ag", "tags": "010011110010000101000110111100010010000011101100100010111111000110101101212112222211122112221222111211121121112222121111211121222112122222212111111111111111111111", "positions_angstrom": [[7.958, 3.794, 7.715], [6.054, 8.43, 10.118], [5.118, 6.359, 5.415], [9.864, 5.05, 6.164], [2.891, 9.714, 9.633], [0.908, 2.877, 9.927], [3.49, 4.249, 10.971], [6.213, 10.014, 12.13], [9.252, 0.925, 7.867], [0.346, 1.408, 5.734], [4.954, 4.214, 11.645], [6.62, 9.999, 7.729], [1.799, 3.466, 8.678], [5.679, 4.941, 7.504], [5.818, 0.955, 5.556], [0.231, 7.692, 12.115], [1.825, 1.175, 6.411], [5.94, 8.432, 11.751], [1.164, 7.209, 6.622], [4.845, 2.131, 6.107], [5.746, 4.946, 5.871], [6.534, 3.689, 9.764], [6.657, 2.171, 11.809], [1.703, 10.051, 6.417], [1.694, 1.931, 11.016], [3.845, 10.414, 15.246], [8.103, 6.335, 11.853], [8.294, 6.643, 10.274], [5.318, 7.782, 7.745], [0.31, 5.913, 7.196], [3.46, 8.271, 6.07], [2.698, 3.015, 11.732], [8.858, 8.914, 8.896], [5.643, 9.071, 8.678], [2.888, 8.63, 10.813], [2.117, 8.838, 8.495], [7.311, 4.863, 5.406], [4.976, 3.59, 5.355], [1.847, 2.175, 7.699], [2.095, 8.552, 6.897], [9.401, 7.49, 9.457], [10.474, 9.252, 12.605], [7.589, 0.492, 10.013], [9.296, 1.217, 6.237], [9.548, 6.662, 12.601], [3.236, 3.892, 9.379], [4.357, 10.012, 8.996], [9.771, 6.56, 8.221], [7.084, 7.477, 12.401], [6.4, 3.652, 8.188], [5.002, 7.804, 6.145], [8.697, 2.614, 5.661], [0.153, 7.704, 10.487], [8.28, 0.032, 5.688], [10.116, 0.125, 10.269], [8.638, 0.561, 12.423], [3.071, 5.826, 11.144], [8.912, 0.017, 9.171], [7.236, 0.692, 11.601], [0.698, 0.898, 16.128], [6.719, 10.214, 6.092], [3.318, 1.574, 5.833], [5.481, 2.404, 7.617], [0.744, 1.315, 12.195], [10.115, 0.19, 11.89], [8.514, 4.124, 6.219], [2.39, 0.65, 10.235], [6.064, 8.851, 5.467], [6.462, 3.718, 11.371], [4.571, 7.736, 12.353], [1.253, 4.799, 7.928], [3.093, 7.339, 11.754], [6.29, 2.414, 21.822], [8.791, 9.356, 19.461], [7.755, 2.411, 23.214], [9.851, 5.861, 17.91], [2.358, 7.789, 19.6], [1.037, 5.914, 21.825], [1.037, 9.418, 21.821], [1.04, 2.417, 21.831], [9.013, 9.427, 21.624], [3.801, 7.668, 23.58], [7.315, 5.938, 18.022], [10.125, 4.174, 19.928], [4.782, 6.169, 18.019], [6.607, 4.159, 23.643], [3.764, 9.428, 21.625], [8.708, 2.311, 19.511], [8.222, 5.178, 15.328], [3.799, 4.166, 23.591], [5.177, 7.662, 22.115], [7.759, 5.911, 23.213], [5.057, 4.692, 16.013], [1.362, 7.666, 23.633], [9.015, 2.415, 21.632], [5.171, 0.664, 22.113], [5.966, 4.197, 18.141], [10.362, 9.463, 18.221], [10.311, 7.628, 16.212], [10.421, 0.667, 22.116], [4.832, 0.653, 20.002], [6.271, 7.718, 18.405], [0.935, 0.674, 18.247], [6.612, 7.662, 23.639], [3.384, 5.996, 19.556], [3.628, 9.467, 19.543], [7.76, 9.416, 23.21], [0.95, 4.196, 18.285], [7.74, 0.596, 19.2], [2.369, 0.542, 19.648], [2.509, 5.914, 23.21], [6.286, 9.413, 21.825], [2.508, 2.415, 23.219], [9.047, 4.166, 23.587], [4.738, 2.617, 17.939], [1.355, 0.664, 23.643], [7.328, 3.112, 17.074], [2.386, 4.218, 19.773], [2.042, 2.441, 18.094], [7.548, 3.985, 19.587], [9.046, 0.663, 23.589], [10.148, 7.516, 19.874], [4.897, 4.257, 19.941], [8.681, 5.813, 19.602], [6.604, 0.664, 23.639], [10.192, 0.805, 19.969], [3.797, 0.667, 23.587], [1.359, 4.168, 23.645], [10.424, 7.667, 22.112], [3.556, 2.382, 19.525], [0.78, 7.6, 18.105], [10.423, 4.163, 22.119], [7.975, 8.563, 17.675], [9.014, 5.917, 21.628], [9.051, 7.668, 23.581], [3.767, 5.912, 21.627], [2.508, 9.419, 23.209], [3.764, 2.419, 21.633], [5.171, 4.16, 22.119], [1.989, 5.915, 17.948], [6.288, 5.91, 21.828], [8.525, 6.758, 16.444], [4.906, 7.743, 20.01], [7.587, 7.66, 19.962], [10.413, 2.449, 16.032], [0.916, 3.86, 16.162], [6.165, 0.821, 17.532], [7.529, 4.81, 11.988], [6.407, 2.972, 14.309], [9.972, 2.407, 17.872], [2.291, 9.369, 17.525], [0.168, 9.48, 15.102], [9.069, 2.491, 14.975], [3.235, 3.242, 15.951], [3.672, 9.194, 16.389], [3.593, 7.516, 15.758], [7.635, 3.505, 15.36], [6.362, 7.346, 16.138], [1.719, 7.326, 12.664], [4.865, 9.202, 17.789], [4.889, 6.39, 16.142], [5.212, 1.424, 14.916]]}, "structure_after_r2SCAN": {"cell_angstrom": [10.5, 10.5, 29.0], "elements": "O O O O Si O Si O O O O O Si O O Si Si Si O Si Si O O O Si O Si O O Si O O O Si O O O O O Si Si O O Si O O O O O Si Si O O O O O O Si Si O Si O O O Si Si O O Si O O Si O Hf Hf O O O O O O O O O O O O Hf O O Hf Hf O O O Hf Hf O O Hf O Hf Hf O Hf Hf Hf Hf O O Hf O Hf O O O O O O O O O O Hf O O O O Hf Hf Hf Hf O O O O Hf O Hf O O Hf O O Ge O Ag O O O O Ag O Ag Ge O Ge O O O Ge Ag", "tags": "010011110010000101000110111100010010000011101100100010111111000110101101212112222211122112221222111211121121112222121111211121222112122222212111111111111111111111", "positions_angstrom": [[7.958, 3.794, 7.715], [6.043, 8.428, 10.115], [5.118, 6.359, 5.415], [9.864, 5.05, 6.164], [2.888, 9.732, 9.628], [0.908, 2.892, 9.925], [3.47, 4.297, 10.923], [6.21, 10.015, 12.123], [9.252, 0.925, 7.867], [0.346, 1.408, 5.734], [4.941, 4.313, 11.522], [6.62, 9.999, 7.729], [1.799, 3.466, 8.678], [5.679, 4.941, 7.504], [5.818, 0.955, 5.556], [0.233, 7.708, 12.096], [1.825, 1.175, 6.411], [5.932, 8.438, 11.745], [1.164, 7.209, 6.622], [4.845, 2.131, 6.107], [5.746, 4.946, 5.871], [6.548, 3.649, 9.772], [6.612, 2.161, 11.812], [1.703, 10.051, 6.417], [1.705, 1.949, 11.011], [3.4, 11.168, 14.761], [8.11, 6.357, 11.846], [8.282, 6.686, 10.268], [5.318, 7.782, 7.745], [0.31, 5.913, 7.196], [3.46, 8.271, 6.07], [2.706, 3.052, 11.708], [8.858, 8.914, 8.896], [5.643, 9.071, 8.678], [2.888, 8.669, 10.821], [2.117, 8.838, 8.495], [7.311, 4.863, 5.406], [4.976, 3.59, 5.355], [1.847, 2.175, 7.699], [2.095, 8.552, 6.897], [9.411, 7.495, 9.456], [10.45, 9.268, 12.525], [7.576, 0.483, 10.004], [9.296, 1.217, 6.237], [9.557, 6.677, 12.574], [3.234, 3.901, 9.344], [4.357, 10.012, 8.996], [9.771, 6.56, 8.221], [7.092, 7.508, 12.391], [6.4, 3.652, 8.188], [5.002, 7.804, 6.145], [8.697, 2.614, 5.661], [0.176, 7.694, 10.464], [8.28, 0.032, 5.688], [10.116, 0.161, 10.231], [8.639, 0.595, 12.395], [3.012, 5.862, 11.091], [8.897, 0.016, 9.162], [7.218, 0.7, 11.587], [0.313, 1.753, 15.69], [6.719, 10.214, 6.092], [3.318, 1.574, 5.833], [5.481, 2.404, 7.617], [0.738, 1.338, 12.173], [10.114, 0.211, 11.847], [8.514, 4.124, 6.219], [2.396, 0.675, 10.218], [6.064, 8.851, 5.467], [6.441, 3.736, 11.408], [4.56, 7.729, 12.342], [1.253, 4.799, 7.928], [3.074, 7.359, 11.734], [5.808, 3.218, 21.375], [8.324, 10.144, 19.01], [7.273, 3.216, 22.767], [9.382, 6.654, 17.481], [1.892, 8.598, 19.15], [0.555, 6.719, 21.378], [0.555, 10.223, 21.374], [0.558, 3.222, 21.384], [8.531, 10.232, 21.177], [3.319, 8.472, 23.134], [6.844, 6.724, 17.58], [9.649, 4.967, 19.491], [4.318, 6.949, 17.547], [6.125, 4.964, 23.197], [3.282, 10.233, 21.178], [8.242, 3.097, 19.068], [7.761, 5.924, 14.896], [3.317, 4.97, 23.144], [4.695, 8.467, 21.668], [7.278, 6.716, 22.766], [4.636, 5.48, 15.52], [0.88, 8.471, 23.187], [8.533, 3.22, 21.185], [4.689, 1.469, 21.667], [5.497, 4.988, 17.687], [9.905, 10.262, 17.783], [9.839, 8.387, 15.767], [9.939, 1.472, 21.669], [4.365, 1.456, 19.55], [5.806, 8.507, 17.951], [0.476, 1.473, 17.807], [6.13, 8.467, 23.193], [2.924, 6.805, 19.105], [3.172, 10.265, 19.092], [7.278, 10.22, 22.764], [0.485, 5.009, 17.865], [7.278, 1.386, 18.758], [1.906, 1.326, 19.191], [2.027, 6.719, 22.764], [5.805, 10.218, 21.378], [2.026, 3.22, 22.772], [8.565, 4.971, 23.141], [4.249, 3.431, 17.488], [0.873, 1.469, 23.196], [6.825, 3.875, 16.6], [1.92, 5.031, 19.344], [1.556, 3.251, 17.691], [7.079, 4.764, 19.116], [8.564, 1.468, 23.142], [9.674, 8.315, 19.429], [4.436, 5.07, 19.487], [8.205, 6.6, 19.16], [6.122, 1.469, 23.193], [9.733, 1.617, 19.523], [3.315, 1.472, 23.14], [0.877, 4.973, 23.198], [9.942, 8.472, 21.665], [3.086, 3.182, 19.079], [0.314, 8.394, 17.663], [9.941, 4.968, 21.673], [7.531, 9.336, 17.232], [8.532, 6.722, 21.181], [8.569, 8.473, 23.134], [3.285, 6.716, 21.181], [2.026, 10.223, 22.762], [3.282, 3.224, 21.186], [4.69, 4.965, 21.672], [1.524, 6.717, 17.518], [5.806, 6.715, 21.382], [8.052, 7.528, 15.996], [4.437, 8.53, 19.554], [7.108, 8.456, 19.516], [9.97, 3.274, 15.604], [0.467, 4.685, 15.749], [5.717, 1.614, 17.022], [7.56, 4.832, 11.933], [6.006, 3.698, 13.796], [9.492, 3.202, 17.419], [1.83, 10.158, 17.062], [-0.35, 10.343, 14.878], [8.632, 3.263, 14.538], [2.768, 4.065, 15.479], [3.214, 9.98, 15.935], [3.138, 8.294, 15.324], [7.178, 4.256, 14.903], [5.912, 8.136, 15.687], [1.716, 7.346, 12.655], [4.408, 9.997, 17.332], [4.443, 7.174, 15.671], [4.732, 2.197, 14.41]]}, "run_times": ["melt and quench of 2 cells with the learned potential PET-MAD, 64 runs (162 atoms): 2,078 to 6,622 s each on 4 vCPUs (AMD EPYC, Intel Xeon).", "r²SCAN relaxation, 127 runs (162 atoms): 109 to 910 s each on 16 vCPUs (AMD EPYC, Intel Xeon).", "HSE06 single point, 3 runs (162 atoms): 580 to 706 s each on 16 vCPUs (AMD EPYC)."]}